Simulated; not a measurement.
{"formula": "Y3Al5O12", "space_group": "Ia-3d", "property": "a calculation that gave no result", "of": {"calculation": "a search for hops corrected by DFT", "settings": {"ion": "O", "by": "vacancy", "directions": 1}}, "method": {"name": "a search for hops corrected by DFT, for the crystal as relaxed in r²SCAN", "program": "UPET 0.3.1, and the DFT code"}, "notes": ["The remaining notes are on the crystal's structure and ground state.", "The gap in r²SCAN is typically 20 to 30% too narrow, by our tests."], "structure": {"cell": {"a": 12.01}, "sites": [["Y", "24c", 0.125, 0, 0.25], ["Al", "16a", 0, 0, 0], ["Al", "24d", 0.375, 0, 0.25], ["O", "96h", 0.0307, 0.0504, 0.6489]], "relaxed_in": "r²SCAN", "starting_structure": "a measured one from the Crystallography Open Database"}, "ground_state": {"method": "r²SCAN", "program": "dft", "energy_above_hull_meV_per_atom": 0, "magnetic_order": "none"}, "notes_on_the_results": {"notes": ["No barrier is given for O by vacancies, since DFT didn't settle the saddle in 10 steps from the learned potential's structure. The search ran in the learned potential PET-MAD, in a supercell of 80 atoms that repeats every 10.4 Å, with the crystal's lattice held. The vacancy is made by removing O²⁻, against a uniform background charge. Energies are counted from the vacancy's lowest form, and the potential's values, in the same supercell, are in brackets. Those come from structures that the potential relaxed and DFT didn't. The hops calculated in r²SCAN are one of 2.79 Å, with its saddle at 0.66 eV (1.94); one of 2.87 Å, at 1.42 eV (1.80). DFT's steps broke off before they had settled the saddle at 1.42 eV, so that energy is only the last step's, and is no result. The potential's own energies, on structures that it relaxed and DFT didn't, give 1.94 eV in this supercell. DFT has no energy for the saddle that limits the path, and each figure that it has comes from a run that broke down, so it is no result. The potential's own figures are also in doubt, since the top of a hop that may decide the barrier changes from 1.94 to 0.90 eV between supercells of 80 and 320 atoms. So large a fall of the potential's barrier probably isn't an effect of the cell's size. In 16 of 18 such falls that we tested, the saddle had slid off as it was relaxed again in the larger cell. Within one search, any second potential only recalculates the energies, with no atom moved, and its figures aren't given here."]}, "run_times": {"this_calculation": ["The learned potential PET-MAD, relaxations and nudged elastic bands for a vacancy's hops (79 atoms, at least 8 paths, minima and saddles relaxed again with 319 atoms): 11 min on 16 vCPUs (Intel Xeon).", "The learned potential PET-MAD, finite-difference Hessian to precondition DFT's steps, 3 runs (79 atoms): 78 to 81 s each on 4 vCPUs (AMD EPYC), summing to 4.0 min.", "r²SCAN single point, 24 runs (79 atoms, 1 k-point, charged cell): 21 to 33 s each on 4 vCPUs (Intel Xeon), summing to 11 min.", "Together these used 3.8 vCPU-hours."]}}